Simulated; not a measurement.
{"formula": "ZnTi3N2", "space_group": "P6_3/mmc", "property": "surface energy and work function", "of": {"face": "(1 0 -1 1)", "terminations": ["Zn (out of ZnN), with Ti at 0.55 Å, Ti at 1.18 Å, N (out of ZnN) at 1.26 Å, Ti at 1.94 Å, N at 2.19 Å, ZnN at 2.61 Å and Ti at 3.14 Å beneath it as cut", "Ti, with N at 1.01 Å, Zn (out of ZnN) at 1.41 Å, Ti at 1.96 Å, Ti at 2.06 Å, Ti at 2.59 Å, N (out of ZnN) at 2.67 Å and N at 3.10 Å beneath it as cut"]}, "method": {"name": "r²SCAN on a slab", "program": "dft", "known_error": "In our r²SCAN tests, work functions were 0.2 eV too low on average and up to 0.7 (37 faces of 16 crystals), and five elements' mean surface energies within 21% of measurement; compounds' are untested."}, "notes": ["The surface stress is rough: in our test on one face of a metal, it went from 0.8 to 1.9 N/m with the mesh and the thickness.", "The cut isn't flat, but goes round some atoms.", "The cut breaks 36.4 Ti–Ti (2.89 to 3.02 Å), 14.6 Ti–N (2.03 to 2.15 Å), 9.1 Zn–Ti (2.80 Å) and 7.3 Zn–Zn (3.02 Å) bonds per nm², for the two new faces together.", "The slab's two sides differ, so its energy and stress are their means, and any pair of numbers is in the order of the terminations.", "The slab is bare and stoichiometric. A learned potential (PET-OMat) chose its cut and starting positions, from which r²SCAN relaxed it, with its middle held. A reconstruction may have been missed, and no other thickness was tried."], "values": {"mean_surface_energy_J_per_m2": 1.9, "work_function_eV": [3.48, 3.34], "mean_tensile_surface_stress_averaged_over_directions_N_per_m": 1.8, "outer_atoms_move_out_from_slab_middle_A": [{"Zn": -0.97}, {"Ti": -0.34}]}, "structure": {"cell": {"a": 3.024, "c": 17.977}, "sites": [["Zn", "2b", 0, 0, 0.25], ["Ti", "2a", 0, 0, 0], ["Ti", "4f", "1/3", "2/3", 0.1281], ["N", "4f", "1/3", "2/3", 0.5699]], "relaxed_in": "r²SCAN", "starting_structure": "a calculated one, made by putting other elements into a structure from the Materials Project or the Crystallography Open Database and relaxing it with the learned potential PET-OMat", "slab": {"atoms": 48, "thickness_A": 10.4, "surface_cell": {"a": 3.02, "b": 18.23, "gamma": 85.2}}}, "ground_state": {"method": "r²SCAN", "program": "dft", "energy_above_hull_meV_per_atom": 43, "magnetic_order": "none"}, "run_times": {"this_property": ["The learned potential PET-OMat, first guess at the structure, which DFT may not use (12 atoms): 11 s on 4 vCPUs (AMD EPYC).", "The learned potential PET-OMat, screening and relaxations of candidate slabs, 4 runs: from 38 s (at most 112 atoms, 1 face) to 4.0 min (at most 112 atoms, 13 faces) on 16 vCPUs, summing to 8.7 min.", "r²SCAN relaxation in a fixed cell, 2 runs (48 atoms, cell with vacuum): 5 s (36 k-points, 7 steps) and 7 s (24 k-points, 6 steps) on one H100 GPU.", "r²SCAN relaxation in a fixed cell (12 atoms, 144 k-points, cell with vacuum, 4 steps): 29 s on 4 vCPUs (Intel Xeon Platinum 8488C).", "r²SCAN single point, 6 runs: from 24 s (12 atoms, 1,296 k-points) to 7.7 min (48 atoms, 54 k-points, cell with vacuum) on 4 vCPUs, summing to 16 min.", "Together these used 3.4 vCPU-hours and 12 s of an H100.", "These runs were for 3 cuts of its faces together."]}}